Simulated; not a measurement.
{"formula": "La2MgVO6", "space_group": "R-3", "property": "infrared spectrum", "method": {"name": "r²SCAN+U (U = 1 eV on V), from the harmonic vibrations at Γ and the Born charges, with those charges from Berry phases, and with the electronic permittivity in HSE06", "program": "dft", "known_error": "In our tests of r²SCAN on 200 measured infrared and Raman lines of 41 crystals, half of the frequencies were within 1.6% and nine in ten within 7%, soft ones worst, but no intensity was compared with a measurement; none of those tests was on a magnet."}, "notes": ["In our tests HSE06's electronic permittivity was 5% below the measured one in MnO, and 7 to 25% below PBEsol+U's in four oxides.", "By symmetry, the optical modes are 4Ag + 4Eg, seen in Raman spectra alone; and 5Au + 5Eu, seen in infrared spectra alone.", "Only a few kinds of bond are examined in naming a mode's motion, so it may also stretch others.", "An imaginary frequency means that in r²SCAN+U the crystal would distort along that vibration.", "The lines are at their harmonic, transverse frequencies, and a negative one is imaginary. Stability away from Γ wasn't calculated. Intensities are areas, averaged over directions and for a mole of the formula as it's written. A relative one has the largest as 100, and is null where symmetry forbids the line. Brackets give the direction of the field that is absorbed. Only the main shares of the kinetic energy are given.", "The remaining notes are on the crystal's structure and ground state.", "r²SCAN+U can choose the wrong magnetic order, or give one to a crystal that really has none.", "A U can give moments to a compound with one d electron that really has none, as it does the metal SrVO₃, and VO₂, whose ions really pair."], "values": {"infrared_active_lines": 10, "strongest_line_cm-1": null, "as_calculated_for_the_unstable_structure": {"strongest_line_cm-1": 358, "its_intensity_km_per_mol": 4047, "total_intensity_km_per_mol": 10911, "highest_polar_longitudinal_frequency_cm-1": 712, "lines": [{"frequency_cm-1": -37, "symmetry": "Eg", "relative_intensity": null, "raman_active": true, "kinetic_energy": "O 87%"}, {"frequency_cm-1": 85, "symmetry": "Eg", "relative_intensity": null, "raman_active": true, "kinetic_energy": "La 63%, O 37%"}, {"frequency_cm-1": 114, "symmetry": "Ag", "relative_intensity": null, "raman_active": true, "kinetic_energy": "La 99%"}, {"frequency_cm-1": 117, "symmetry": "Au (∥ c)", "relative_intensity": 26, "raman_active": false, "kinetic_energy": "O 50%, La 36%"}, {"frequency_cm-1": 167, "symmetry": "Eu (⊥ c)", "relative_intensity": 32, "raman_active": false, "kinetic_energy": "O 47%, La 32%, V 17%"}, {"frequency_cm-1": 257, "symmetry": "Eu (⊥ c)", "relative_intensity": 26, "raman_active": false, "kinetic_energy": "O 92%"}, {"frequency_cm-1": 265, "symmetry": "Eg", "relative_intensity": null, "raman_active": true, "kinetic_energy": "O 76%, La 24%"}, {"frequency_cm-1": 286, "symmetry": "Ag", "relative_intensity": null, "raman_active": true, "kinetic_energy": "O 100%"}, {"frequency_cm-1": 327, "symmetry": "Au (∥ c)", "relative_intensity": 32, "raman_active": false, "kinetic_energy": "O 41%, V 38%, Mg 19%"}, {"frequency_cm-1": 358, "symmetry": "Eu (⊥ c)", "relative_intensity": 100, "raman_active": false, "kinetic_energy": "O 40%, Mg 37%, V 22%"}, {"frequency_cm-1": 390, "symmetry": "Au (∥ c)", "relative_intensity": 0, "raman_active": false, "kinetic_energy": "O 70%, Mg 29%"}, {"frequency_cm-1": 394, "symmetry": "Ag", "relative_intensity": null, "raman_active": true, "kinetic_energy": "O 99%"}, {"frequency_cm-1": 407, "symmetry": "Au (∥ c)", "relative_intensity": 0, "raman_active": false, "kinetic_energy": "Mg 43%, V 32%, O 25%"}, {"frequency_cm-1": 408, "symmetry": "Eu (⊥ c)", "relative_intensity": 7, "raman_active": false, "kinetic_energy": "Mg 50%, V 45%"}, {"frequency_cm-1": 455, "symmetry": "Eg", "relative_intensity": null, "raman_active": true, "kinetic_energy": "O 100%"}, {"frequency_cm-1": 536, "symmetry": "Au (∥ c)", "relative_intensity": 21, "raman_active": false, "kinetic_energy": "O 92%", "motion": "stretches V–O and Mg–O"}, {"frequency_cm-1": 582, "symmetry": "Eu (⊥ c)", "relative_intensity": 25, "raman_active": false, "kinetic_energy": "O 95%", "motion": "stretches V–O and Mg–O"}, {"frequency_cm-1": 728, "symmetry": "Ag", "relative_intensity": null, "raman_active": true, "kinetic_energy": "O 100%", "motion": "stretches V–O and Mg–O"}]}}, "structure": {"cell": {"a": 5.574, "c": 13.274}, "sites": [["La", "6c", 0, 0, 0.2503], ["Mg", "3a", 0, 0, 0], ["V", "3b", 0, 0, 0.5], ["O", "18f", 0.01, 0.4384, 0.2475]], "relaxed_in": "r²SCAN+U (U = 1 eV on V)", "starting_structure": "a calculated one from the Materials Project"}, "ground_state": {"method": "r²SCAN+U", "program": "dft", "energy_above_hull_meV_per_atom": 0, "magnetic_order": "ferromagnetic"}, "notes_on_the_results": {"notes": ["No line or strength counts as a value, since the structure is unstable.", "The Born charges, as means over directions and each element's atoms, are 4.31 for La, 2.49 for Mg, 4.78 for V and −2.65 for O. A line's dipole needn't follow from the mean Born charges, since their principal values run from −3.44 to −2.12 for O."]}, "run_times": {"this_property": ["r²SCAN+U finite-difference Γ-point phonons with their ground state (10 atoms, 6×6×6 k-mesh, spin-polarised): 3.1 min on 16 vCPUs (AMD EPYC).", "r²SCAN+U single point with Berry-phase polarisation (10 atoms, 7×7×7 k-mesh, spin-polarised): 25 s on 4 vCPUs (AMD EPYC).", "r²SCAN+U single point with Berry-phase polarisation, 10 runs (10 atoms, 7×7×7 k-mesh, spin-polarised): 21 to 75 s each on 16 vCPUs, summing to 6.8 min.", "HSE06 single point (10 atoms, 4×4×4 k-mesh, spin-polarised): 68 s on 16 vCPUs (AMD EPYC).", "HSE06 DFPT permittivity and Born charges with their ground state (10 atoms, 4×4×4 k-mesh, further k-points of its own for the field's response, spin-polarised): 11 min on 16 vCPUs (Intel Xeon).", "Together these used 5.9 vCPU-hours."]}}